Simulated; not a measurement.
{"formula": "BaMgCrF7", "space_group": "P2_1/c", "property": "orbital make-up of the electronic states", "method": {"name": "r²SCAN+U (U = 1 eV on Cr), with Löwdin's projections of the states", "program": "our DFT code", "known_error": "In our tests on eleven compounds of Cr to Ni, VASP's U, which acts on other orbitals than our DFT code's, gave the d states 1 to 9 points more of the valence edge, in one made the lowest empty state another band's, and moved the d states' centre up by up to 0.4 eV and the anion's p down by up to 0.6 in the five where those were compared, while another choice of orbitals often changes a share by 10 to 60% of itself."}, "notes": ["Our DFT code projects the states on free atoms' orbitals, made orthogonal by Löwdin's method, and our own script averages over energy, so counts and shares are approximate.", "A shell's centre is the mean energy of the middle 80% of its filled states, over all its element's atoms, and its marks are the means around their 10% and 90% points. Its count includes its share of the bonds, so a formally empty shell has one too.", "What a shell has below the lowest energy that is counted, as in the 2s bands of N, O and F, is left out, so its count can be short.", "Energies are from the valence-band top, and states are counted down to −12 eV, or −17 for Ba 5p. A shell may have gaps between its marks, so its centre is a mean and needn't be a level. Weight in a distant band can pull a mark far out, and the centre too.", "The U lowers the filled states of the shell that it acts on and raises the empty ones, so these figures depend on its size.", "The shares of the highest filled and the lowest empty state are means over any states that are degenerate with them. Those within 0.3 eV can differ, since a flatter band nearby can outweigh that state.", "The rest of the states lies in shells that aren't named, such as most elements' outer s, or in no orbital, as between the atoms. Most metals' empty p shells aren't projected on, so their neighbours' counts and shares take in part of that weight.", "The empty d shell of Ba is projected on for the shares, and not for the counts.", "The d shell of Ba is wide enough to take in part of the neighbours' states, so its weight in the filled states can be too high.", "These states are calculated without spin–orbit coupling, which would split Ba 5p.", "The remaining notes are on the crystal's structure and ground state.", "In our tests on five chlorides and bromides, the gap in r²SCAN with a U was up to 1.5 eV too narrow. We have tested no fluoride, whose gap may be several eV too narrow.", "r²SCAN+U can choose the wrong magnetic order, or give one to a crystal that really has none."], "caution": "The crystal's structure or ground state is in some doubt; see the notes after the results.", "values": {"filled_shells": {"Ba 5p": {"electrons_per_atom": 6.0, "centre_eV": -10.0, "lower_mark_eV": -10.1, "upper_mark_eV": -9.0}, "Cr 3d": {"electrons_per_atom": 3.9, "centre_eV": -1.97, "lower_mark_eV": -5.0, "upper_mark_eV": 0.0}, "F 2p": {"electrons_per_atom": 5.7, "centre_eV": -3.38, "lower_mark_eV": -5.0, "upper_mark_eV": -1.9}}, "shares_within_0.3_eV_of_the_valence_band_top_percent": {"Cr 3d": 69, "F 2p": 27, "Ba 5d": 1, "the rest": 3}, "shares_within_0.3_eV_of_the_conduction_band_bottom_percent": {"Cr 3d": 73, "F 2p": 19, "Ba 5d": 1, "the rest": 7}, "shares_of_the_highest_filled_state_percent": {"Cr 3d": 67, "F 2p": 30, "Ba 5d": 1, "the rest": 3}, "shares_of_the_lowest_empty_state_percent": {"Cr 3d": 75, "F 2p": 17, "Ba 5d": 1, "the rest": 7}, "other_spins_edge_below_the_valence_band_top_eV": 1.46, "other_spins_edge_above_the_conduction_band_bottom_eV": 0.91, "top_and_bottom_have_opposite_spins": false}, "structure": {"cell": {"a": 5.516, "b": 9.807, "c": 9.554, "beta": 93.04}, "sites": [["Ba", "4e", 0.2385, 0.1784, 0.0006], ["Mg", "4e", 0.1948, 0.6054, 0.811], ["Cr", "4e", 0.3057, 0.6137, 0.187], ["F", "4e", 0.0267, 0.7123, 0.2495], ["F", "4e", 0.1165, 0.5426, 0.6267], ["F", "4e", 0.1297, 0.047, 0.6312], ["F", "4e", 0.2424, 0.6902, 0.0012], ["F", "4e", 0.3833, 0.5447, 0.3665], ["F", "4e", 0.3906, 0.0503, 0.3736], ["F", "4e", 0.4744, 0.7211, 0.7466]], "relaxed_in": "r²SCAN+U (U = 1 eV on Cr)", "starting_structure": "a calculated one from the Materials Project"}, "ground_state": {"method": "r²SCAN+U", "program": "our DFT code", "energy_above_hull_meV_per_atom": 8, "magnetic_order": "ferromagnetic", "kind_of_order_is_decided_in_this_method": false}, "notes_on_the_results": {"notes": ["The highest energy at which Ba 5p holds most of the states is −9.87 eV, and the next band begins 4.15 eV above that.", "The remaining notes are on the crystal's structure and ground state.", "The magnetic order is undecided, since the lowest states are too close to rank with confidence.", "The gap depends on the order: in r²SCAN+U and on the same k-points, another state, with opposed spins and no net moment, has a gap that is 0.07 eV wider."]}, "run_times": {"this_property": ["Our DFT code, r²SCAN+U single point with density of states, 2 runs (40 atoms, 45 k-points, 360-point k-mesh for the density of states, spin-polarised): 4.1 to 8.7 min each on 16 vCPUs (AMD EPYC).", "Of these, the runs added for the analysis of the shells (methods run: r²SCAN+U) used 2.3 vCPU-hours.", "Of these, the runs added for the analysis of the band edges (methods run: r²SCAN+U) used 66 vCPU-minutes.", "A calculation may also rest on runs that weren't added for it."]}}